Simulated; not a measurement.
{"formula": "Sc5Rh2In4", "space_group": "Pbam", "property": "surface energy and work function", "of": {"face": "(0 1 0)", "termination": "half a plane of Sc, with In at 1.18 Å beneath it as cut"}, "method": {"name": "r²SCAN on a slab", "program": "dft", "known_error": "In our r²SCAN tests, work functions were 0.2 eV too low on average and up to 0.7 (37 faces of 16 crystals), and five elements' mean surface energies within 21% of measurement; compounds' are untested."}, "notes": ["The surface stress is rough: in our test on one face of a metal, it went from 0.8 to 1.9 N/m with the mesh and the thickness.", "The cut leaves half of one plane on each side, and a face that ends in a whole plane can have very different values.", "The cut breaks 31.2 Sc–In (3.06 to 3.23 Å) and 7.8 Sc–Sc (3.25 to 3.57 Å) bonds per nm², for the two new faces together.", "The slab is bare and stoichiometric. A learned potential (PET-OMat) chose its cut and starting positions, from which r²SCAN relaxed it. A reconstruction may have been missed, and no other thickness was tried."], "values": {"surface_energy_J_per_m2": 1.36, "work_function_eV": 3.63, "tensile_surface_stress_averaged_over_directions_N_per_m": 0.8, "outer_atoms_move_out_from_slab_middle_A": {"Sc": -0.18}}, "structure": {"cell": {"a": 7.665, "b": 17.56, "c": 3.345}, "sites": [["Sc", "2a", 0, 0, 0], ["Sc", "4g", 0.1241, 0.4138, 0], ["Sc", "4g", 0.2436, 0.7212, 0], ["Rh", "4h", 0.0381, 0.306, 0.5], ["In", "4h", 0.0678, 0.8504, 0.5], ["In", "4h", 0.2033, 0.5672, 0.5]], "relaxed_in": "r²SCAN", "starting_structure": "a calculated one from the Materials Project", "slab": {"atoms": 44, "thickness_A": 17.6, "surface_cell": {"a": 3.35, "b": 15.33, "gamma": 90.0}}}, "ground_state": {"method": "r²SCAN", "program": "dft", "energy_above_hull_meV_per_atom": 0, "magnetic_order": "none"}, "notes_on_the_results": {"notes": ["Another cut of this face gives 1.36 J/m², as the mean of its two sides."]}, "run_times": {"this_property": ["The learned potential PET-OMat, first guess at the structure, which DFT may not use (22 atoms): 15 s on 4 vCPUs (AMD EPYC).", "The learned potential PET-OMat, screening and relaxations of candidate slabs, 3 runs (at most 112 atoms): from 36 s (1 face) to 3.4 min (14 faces) on 16 vCPUs, summing to 5.2 min.", "r²SCAN relaxation in a fixed cell, 5 runs (cell with vacuum): from 39 s (44 atoms, 33 k-points, 6 steps) to 2.4 min (44 atoms, 33 k-points, 5 steps) on 16 vCPUs, summing to 7.8 min.", "r²SCAN single point, 3 runs: from 1.8 min (22 atoms, 612 k-points) to 8.3 min (44 atoms, 68 k-points, cell with vacuum) on 4 vCPUs (Intel Xeon), summing to 15 min.", "r²SCAN single point, 4 runs (cell with vacuum): from 48 s (22 atoms, 136 k-points) to 1.8 min (44 atoms, 51 k-points) on 16 vCPUs, summing to 5.3 min.", "r²SCAN single point (22 atoms, 544 k-points): 4 s on one H100 GPU.", "r²SCAN single point (44 atoms, 272 k-points): 81 s on 16 vCPUs (AMD EPYC).", "Together these used 6.3 vCPU-hours and 4 s of an H100.", "These runs were for 5 cuts of its faces together."]}}